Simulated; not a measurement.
{"formula": "La3Y2ScTe6", "space_group": "C2/m", "property": "surface energy and work function", "of": {"face": "(1 0 0)", "termination": "LaYTe, with Te at 0.21 Å beneath it as cut"}, "method": {"name": "r²SCAN+rVV10 on a slab", "program": "dft", "known_error": "In our r²SCAN tests, work functions were 0.2 eV too low on average and up to 0.7 (37 faces of 16 crystals), and five elements' mean surface energies within 21% of measurement; compounds' are untested."}, "notes": ["The surface stress is rough: in our test on one face of a metal, it went from 0.8 to 1.9 N/m with the mesh and the thickness.", "The cut breaks 5.1 La–Te (3.24 Å) and 5.1 Y–Te (3.06 Å) bonds per nm², for the two new faces together.", "The slab is bare and stoichiometric. A learned potential (PET-OMat) chose its cut and starting positions, from which r²SCAN+rVV10 relaxed it. A reconstruction may have been missed, and no other thickness was tried.", "The values leave out spin–orbit coupling."], "structure": {"cell": {"a": 19.359, "b": 4.396, "c": 8.898, "beta": 104.31}, "sites": [["La", "2a", 0, 0, 0], ["La", "4i", 0.3301, 0, 0.6642], ["Y", "4i", 0.3337, 0, 0.1672], ["Sc", "2c", 0, 0, 0.5], ["Te", "4i", 0.1576, 0, 0.5899], ["Te", "4i", 0.1703, 0, 0.0741], ["Te", "4i", 0.498, 0, 0.2697]], "relaxed_in": "r²SCAN+rVV10", "starting_structure": "a calculated one from the Alexandria database", "slab": {"atoms": 24, "thickness_A": 18.8, "surface_cell": {"a": 4.4, "b": 8.9, "gamma": 90.0}}}, "values": {"surface_energy_J_per_m2": 0.55, "work_function_eV": 3.0, "tensile_surface_stress_averaged_over_directions_N_per_m": 2.2, "outer_atoms_move_out_from_slab_middle_A": {"Y": -0.26, "Te": 0.42, "La": -0.24}}, "ground_state": {"method": "r²SCAN+rVV10", "program": "dft", "energy_above_hull_meV_per_atom": 27, "magnetic_order": "none"}, "run_times": {"this_property": ["The learned potential PET-OMat, first guess at the structure, which DFT may not use (12 atoms): 9 s on 4 vCPUs (AMD EPYC).", "The learned potential PET-OMat, screening and relaxations of candidate slabs, 3 runs (at most 112 atoms): from 36 s (1 face) to 5.8 min (16 faces) on 16 vCPUs, summing to 7.2 min.", "r²SCAN+rVV10 relaxation in a fixed cell, 4 runs (cell with vacuum): from 68 s (24 atoms, 45 k-points, 5 steps) to 4.0 min (48 atoms, 20 k-points, 6 steps) on 16 vCPUs (Intel Xeon), summing to 11 min.", "r²SCAN+rVV10 single point, 8 runs: from 77 s (12 atoms, 630 k-points) to 4.8 min (48 atoms, 42 k-points, cell with vacuum) on 16 vCPUs (Intel Xeon), summing to 19 min.", "Together these used 10 vCPU-hours.", "These runs were for 4 cuts of its faces together."]}}